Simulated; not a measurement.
{"formula": "RbPbSnBr5", "space_group": "C2/c", "property": "Mössbauer parameters", "of": {"nucleus": "119Sn"}, "method": {"name": "r²SCAN+rVV10", "program": "dft", "known_error": "In our tests its isomer shifts missed 27 measured ones by 0.12 mm/s on average, and its splittings were typically a quarter off, and too large for tin(II)."}, "notes": ["The parameters are for atoms at rest. Velocities are for the γ ray of 23.87 keV. The splitting has the sign of eQVzz, for the excited level's tabulated quadrupole moment Q of −132 mb (Stone, IAEA, INDC(NDS)-0833, 2021).", "The isomer shift is against CaSnO₃ or SnO₂, from the density at the nucleus by a straight line that is fitted to the measured shifts of 27 sites. How well it ranks similar crystals hasn't been tested.", "Spin–orbit coupling is left out, which can move the gradients at and beside Pb and Sn. In our tests it moved some heavy elements' by next to nothing, and Bi's in Bi₂Se₃ by over half.", "Where the asymmetry is near 1, the signs and Vzz's axis say little.", "The remaining notes are on the crystal's structure and ground state.", "Without spin–orbit coupling, the gap in r²SCAN+rVV10 of a halide of Tl or Pb is typically about 10% too narrow.", "With spin–orbit coupling a gap in r²SCAN+rVV10 is usually too narrow, so it needn't be nearer the real one than the gap without."], "values": {"sites": {"Sn": {"isomer_shift_mm_per_s": 3.95, "quadrupole_splitting_mm_per_s": 0.54, "Vzz_1e21_V_per_m2": -5.88, "asymmetry": 0.85, "Vzz_axis": "along b"}}}, "structure": {"cell": {"a": 10.768, "b": 11.817, "c": 10.433, "beta": 113.21}, "sites": [["Rb", "4e", 0, 0.0932, 0.25], ["Pb", "4c", 0.25, 0.25, 0], ["Sn", "4e", 0, 0.5075, 0.25], ["Br", "4e", 0, 0.8048, 0.25], ["Br", "8f", 0.0199, 0.3415, 0.0739], ["Br", "8f", 0.2068, 0.0129, 0.0861]], "relaxed_in": "r²SCAN+rVV10", "starting_structure": "a calculated one from the Alexandria database"}, "ground_state": {"method": "r²SCAN+rVV10", "program": "dft", "energy_above_hull_meV_per_atom": 81, "magnetic_order": "none"}, "notes_on_the_results": {"notes": ["By Löwdin's projections, Sn's valence shell holds 1.93 s and 1.49 p electrons, of which the p orbital along the axis of Vzz holds 0.54 electrons, and the two across it 0.47 each on average. These counts move charge from anions to cations, so they compare only between sites with like neighbours, and to about 0.03 electron. In our tests an imbalance of under 0.2 electron followed the gradient poorly. In a few test crystals an s electron was worth about +3.6 mm/s of shift, and a p electron −0.4."]}, "run_times": {"this_property": ["r²SCAN+rVV10 single point with electric field gradients (16 atoms, 96 k-points): 19 s on 16 vCPUs (Intel Xeon).", "r²SCAN+rVV10 single point (16 atoms, 96 k-points): 26 s on 16 vCPUs (Intel Xeon).", "Together these used 12 vCPU-minutes."]}}